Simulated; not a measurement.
{"series": "Impurities in place of O at interface 2, in a stack of orthorhombic Hf₀.₅Zr₀.₅O₂ between W(001) electrodes, by the element", "what_changes": "the element", "about": "These values are gathered from the members' own records, and the series may have further members that aren't given here. A pair of members is compared in the methods that have both. The methods disagree on it if two put it in opposite orders, each by more than any stated margin, and it's otherwise too close to tell if one is within that margin. Signs are counted likewise. A percentage is null where the mean size is within the margin. Agreement between methods doesn't show that they're right.", "quantities": [{"quantity": "the formation energy at the electrode's Fermi level, with atoms from their elements, in eV"}, {"quantity": "the shift of the electron barrier at the nearer interface, in eV", "methods_and_checks": ["Plane-wave PAW DFT, with waves that fade out about a cutoff of 510 eV and end at 561, a shifted 2×2×1 k-mesh and 0.2 eV of Gaussian smearing, extrapolated to none. The meta-GGA r²SCAN relaxed all the atoms, and so did the screened hybrid HSE06 for a defect that was put over 3.5 Å into the oxide. The other values, with the meta-GGA LAK's and the GGA PBEsol's, are single points on r²SCAN's structures. Each functional's last run had a search for lower electronic states, and a free spin unless a note says otherwise. A hybrid gives the oxide the widest gap of these, and is the least suited to the metal. Against 10 measured barriers for electrons, in stacks with stoichiometric interfaces, HSE06 was 1.34 eV off on average (42% of their size), mostly too low. That failed our check, as it did no better between like cases than predicting no change. Against 8 measured barriers for electrons, in stacks with oxidised interfaces, HSE06 was 0.80 eV off on average (25% of their size), mostly too low. That failed our check, as it did no better between like cases than predicting no change. A defect's shift of the barrier had the measured sign in 9 of 9 cases in HSE06, as a median over sites, though 7 of those medians were under 0.1 eV. No formation energy or size of a shift was checked. The cell is neutral, so any charge on the defect comes from the electrodes, whose Fermi level sets it. Every value is for this cell's 7.5 × 10¹³ defects per cm², with no correction to a lone defect. Inside the oxide that density favours smaller charges, lowers a positive defect's levels and raises a negative one's. No value has vibrations or temperature. At interface 2 the electrode has drawn O outwards, so that the oxide's outer layers there are rebuilt and have O vacancies of their own. The site lies 1.9 Å from the electrode's outer plane at interface 2, where O258 had two Zr and one W."], "agreement": {"margin": 0.02, "all methods": {"on_each_pair's_order": {"agree": 1, "disagree": 0}}, "LAK against HSE06": {"on_each_pair's_order": {"agree": 1, "disagree": 0}, "mean_difference": 0.0, "mean_absolute_difference_as_percent_of_the_mean_size": 0.0}, "r²SCAN against HSE06": {"on_each_pair's_order": {"agree": 1, "disagree": 0}, "mean_difference": 0.0, "mean_absolute_difference_as_percent_of_the_mean_size": 33.3}, "PBEsol against HSE06": {"on_each_pair's_order": {"agree": 1, "disagree": 0}, "mean_difference": 0.0, "mean_absolute_difference_as_percent_of_the_mean_size": 33.3}}}]}